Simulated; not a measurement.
{"formula": "MgAl2Te4", "space_group": "I-4", "property": "surface energy and band edges", "of": {"face": "(1 0 1)", "terminations": ["Te, with Mg at 0.73 Å beneath it as cut", "Te, with Al at 0.61 Å beneath it as cut"]}, "method": {"name": "r²SCAN+rVV10 on a slab", "program": "dft"}, "notes": ["The cut breaks 2.4 Al–Te (2.63 Å) and 2.4 Mg–Te (2.80 Å) bonds per nm², for the two new faces together.", "The slab's two sides differ, so its energy and stress are their means, and any pair of numbers is in the order of the terminations.", "The slab is bare and stoichiometric. A learned potential (PET-OMat) chose its cut.", "The values leave out spin–orbit coupling.", "The remaining notes are on the crystal's structure and ground state.", "The gap in r²SCAN+rVV10 is typically 20 to 30% too narrow, by our tests.", "With spin–orbit coupling a gap in r²SCAN+rVV10 is usually too narrow, so it needn't be nearer the real one than the gap without."], "caution": "Some of these results are doubtful; see the notes after them.", "structure": {"cell": {"a": 6.194, "c": 11.756}, "sites": [["Mg", "2a", 0, 0, 0], ["Al", "2b", 0, 0, 0.5], ["Al", "2c", 0, 0.5, 0.25], ["Te", "8g", 0.23, 0.2462, 0.6359]], "relaxed_in": "r²SCAN+rVV10", "starting_structure": "a calculated one, made by putting other elements into a structure from the Materials Project or the Crystallography Open Database and relaxing it with the learned potential PET-OMat", "slab": {"atoms": 28, "thickness_A": 21.9, "surface_cell": {"a": 6.19, "b": 7.33, "gamma": 115.0}}}, "values": {"mean_surface_energy_J_per_m2": null, "ionisation_energy_eV": null, "electron_affinity_eV": null}, "ground_state": {"method": "r²SCAN+rVV10", "program": "dft", "energy_above_hull_meV_per_atom": 0, "magnetic_order": "none"}, "notes_on_the_results": {"notes": ["As cut, the slab has an electric field inside, from a polar cut or from charge that passes between its sides, and it wasn't relaxed. Another termination of this face needn't have one. Such a field tilts a slab's levels, and makes its energy depend on its thickness. So its figures are unreliable, and none is given as a value.", "The remaining notes are on the crystal's structure and ground state.", "Learned potentials relaxed some other structures of this formula and put them higher, and DFT didn't calculate them, so one may still be lower."], "on_the_method": {"known_error": "None applies, since it gives no value."}}, "run_times": {"this_property": ["The learned potential PET-OMat, first guess at the structure, which DFT may not use (7 atoms): 6 s on 4 vCPUs (AMD EPYC).", "The learned potential PET-OMat, screening and relaxations of candidate slabs, 5 runs (at most 128 atoms): from 59 s (1 face) to 4.3 min (13 faces) on 16 vCPUs (AMD EPYC), summing to 9.7 min.", "r²SCAN+rVV10 single point, 19 runs: from 26 s (28 atoms, 8 k-points, cell with vacuum) to 4.0 min (42 atoms, 49 k-points, cell with vacuum) on 16 vCPUs (Intel Xeon), summing to 29 min.", "r²SCAN+rVV10 single point, 6 runs: from 14 s (7 atoms, 54 k-points) to 42 s (28 atoms, 4 k-points, cell with vacuum) on 4 vCPUs (Intel Xeon), summing to 2.4 min.", "r²SCAN+rVV10 relaxation in a fixed cell, 5 runs (cell with vacuum): from 42 s (28 atoms, 6 k-points, 5 steps) to 4.3 min (56 atoms, 25 k-points, 6 steps) on 16 vCPUs (Intel Xeon), summing to 8.8 min.", "r²SCAN+rVV10 single point with band energies, 2 runs (cell with vacuum): 61 s (42 atoms, 8 k-points, bands at 14 k-points) and 5.4 min (56 atoms, 49 k-points, bands at 20 k-points) on 16 vCPUs (Intel Xeon).", "r²SCAN+rVV10 single point with band energies, 2 runs (7 atoms, bands at 1 k-point): 6 s (32 k-points) and 11 s (4×4×4 k-mesh) on 4 vCPUs (Intel Xeon).", "HSE06 single point with band energies (7 atoms, 4×4×4 k-mesh, bands at 3 k-points): 46 s on 16 vCPUs (Intel Xeon).", "HSE06 single point, 2 runs (cell with vacuum): 90 s (28 atoms, 4 k-points) and 7.0 min (42 atoms, 9 k-points) on 16 vCPUs (Intel Xeon).", "Together these used 17 vCPU-hours.", "These runs were for 6 cuts of its faces together."]}}